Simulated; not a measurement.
{"formula": "C6H8NNaO5", "space_group": "Ima2", "property": "effective masses", "method": {"name": "r²SCAN+rVV10 without spin–orbit coupling or phonons, as the bare bands' conductivity masses, averaged over each edge's carriers at 300 K", "program": "The DFT code and BoltzTraP2 26.3.1"}, "notes": ["A carrier's mass is the harmonic mean over directions.", "The distance to the next band is the least at one k-point, among the states within 0.1 eV of the edge.", "A density-of-states mass gives the effective density of states at 300 K, and can lie under the conductivity mass where a band isn't parabolic.", "Coordinates of k are in the reciprocal axes of the conventional cell.", "The remaining notes are on the crystal's structure and ground state.", "The gap in r²SCAN+rVV10 is typically 20 to 30% too narrow, by our tests."], "caution": "Some of these results are doubtful; see the notes after them.", "values": {"electron_mass_mₑ": 3.6, "electron_masses_by_direction_mₑ": {"along b": 2.6, "along c": 4.3, "along a": 4.4}, "electron_density_of_states_mass_mₑ": 3.0, "effective_density_of_conduction_states_at_300_K_per_cm3": 1.3e+20, "conduction_bottom_at": "zone-boundary point k = (0, 1, 0)", "distance_to_the_next_conduction_band_eV": 0.2, "hole_mass_mₑ": 7.8, "hole_masses_by_direction_mₑ": {"along a": 3.2, "along b": 23, "along c": 43}, "hole_density_of_states_mass_mₑ": 9.2, "effective_density_of_valence_states_at_300_K_per_cm3": 7e+20, "valence_top_at": "near k = (0, 0, 0.39)", "distance_to_the_next_valence_band_eV": 0.18}, "structure": {"cell": {"a": 6.689, "b": 19.485, "c": 6.42}, "sites": [["Na", "4b", 0.25, 0.2315, 0.0013], ["C", "4b", 0.25, 0.0059, 0.4549], ["C", "4b", 0.25, 0.0282, 0.6621], ["C", "4b", 0.25, 0.5188, 0.3272], ["C", "4b", 0.25, 0.5632, 0.9137], ["C", "4b", 0.25, 0.5879, 0.2858], ["C", "4b", 0.25, 0.6123, 0.0773], ["O", "4b", 0.25, 0.1179, 0.8919], ["O", "4b", 0.25, 0.1412, 0.5608], ["O", "4b", 0.25, 0.6777, 0.0378], ["O", "8c", 0.0035, 0.2362, 0.2553], ["N", "4b", 0.25, 0.0994, 0.7068], ["H", "4b", 0.25, 0.0438, 0.3315], ["H", "4b", 0.25, 0.4995, 0.4851], ["H", "4b", 0.25, 0.5821, 0.7548], ["H", "4b", 0.25, 0.6254, 0.4107], ["H", "8c", 0.0831, 0.708, 0.8434], ["H", "8c", 0.0866, 0.7303, 0.1911]], "relaxed_in": "r²SCAN+rVV10", "starting_structure": "a measured one from the Crystallography Open Database"}, "ground_state": {"method": "r²SCAN+rVV10", "program": "dft", "energy_above_hull_meV_per_atom": 293, "magnetic_order": "none"}, "notes_on_the_results": {"on_the_method": {"known_error": "We have no test on bands as narrow as its electrons' and holes', whose masses depend strongly on the functional, and whose real carriers often hop as small polarons."}}, "run_times": {"this_property": ["r²SCAN+rVV10 single point with band energies, 4 runs (42 atoms, 24 k-points): from 18 s (bands at 31 k-points) to 83 s (bands at 320 k-points) on 16 vCPUs (AMD EPYC), summing to 3.5 min.", "r²SCAN+rVV10 single point with band energies (42 atoms, 24 k-points, bands at 1 k-point): 15 s on 4 vCPUs (AMD EPYC).", "BoltzTraP2, band interpolation and Boltzmann transport (42 atoms, 4 bands, 169 irreducible k-points): 3 s on 4 vCPUs (AMD EPYC).", "Together these used 58 vCPU-minutes."]}}